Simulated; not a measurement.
{"formula": "Li4AgCl6", "space_group": "Cc", "property": "orbital make-up of the electronic states", "method": {"name": "r²SCAN, with Löwdin's projections of the states", "program": "our DFT code", "known_error": "In our tests on 61 crystals, our DFT code and VASP agreed within 0.05 eV on a centre and 1 point on a share nine times in ten, but another choice of orbitals often changes a share by 10 to 60% of itself, and typically moves a centre by 0.1 eV, or by 0.3 for an early metal's d and 0.7 for a metal's p."}, "notes": ["Our DFT code projects the states on free atoms' orbitals, made orthogonal by Löwdin's method, and our own script averages over energy, so counts and shares are approximate.", "A shell's centre is the mean energy of the middle 80% of its filled states, over all its element's atoms, and its marks are the means around their 10% and 90% points. Its count includes its share of the bonds, so a formally empty shell has one too.", "Energies are from the valence-band top, and states are counted down to −12 eV, or −17 for Cl 3p. A shell may have gaps between its marks, so its centre is a mean and needn't be a level. Weight in a distant band can pull a mark far out, and the centre too.", "The shares of the highest filled and the lowest empty state are means over any states that are degenerate with them. Those within 0.3 eV can differ, since a flatter band nearby can outweigh that state.", "The rest of the states lies in shells that aren't named, such as most elements' outer s, or in no orbital, as between the atoms. Most metals' empty p shells aren't projected on, so their neighbours' counts and shares take in part of that weight.", "The remaining notes are on the crystal's structure and ground state.", "r²SCAN can choose the wrong magnetic order, or give one to a crystal that really has none."], "caution": "The crystal's structure or ground state is in some doubt; see the notes after the results.", "values": {"filled_shells": {"Ag 4d": {"electrons_per_atom": 9.5, "centre_eV": -3.09, "lower_mark_eV": -4.3, "upper_mark_eV": -1.0}, "Cl 3p": {"electrons_per_atom": 5.7, "centre_eV": -1.97, "lower_mark_eV": -3.6, "upper_mark_eV": -0.9}}, "shares_within_0.3_eV_of_the_valence_band_top_percent": {"Cl 3p": 71, "Ag 4d": 27, "the rest": 2}, "shares_within_0.3_eV_of_the_conduction_band_bottom_percent": {"Cl 3p": 61, "Ag 4d": 36, "the rest": 3}, "shares_of_the_highest_filled_state_percent": {"Cl 3p": 73, "Ag 4d": 26, "the rest": 2}, "shares_of_the_lowest_empty_state_percent": {"Cl 3p": 60, "Ag 4d": 37, "the rest": 3}}, "structure": {"cell": {"a": 10.794, "b": 6.894, "c": 12.66, "beta": 93.66}, "sites": [["Li", "4a", 0, 0.0241, 0], ["Li", "4a", 0.1496, 0.4631, 0.4984], ["Li", "4a", 0.1671, 0.1911, 0.7297], ["Li", "4a", 0.3498, 0.3009, 0.222], ["Ag", "4a", 0.5023, 0.1661, 0.7075], ["Cl", "4a", 0.0118, 0.0236, 0.8207], ["Cl", "4a", 0.0074, 0.2773, 0.5847], ["Cl", "4a", 0.1604, 0.2257, 0.0847], ["Cl", "4a", 0.1784, 0.4849, 0.3157], ["Cl", "4a", 0.3362, 0.3088, 0.582], ["Cl", "4a", 0.3452, 0.0158, 0.8092]], "relaxed_in": "r²SCAN", "starting_structure": "a calculated one from the Alexandria database"}, "ground_state": {"method": "r²SCAN", "program": "our DFT code", "energy_above_hull_meV_per_atom": 38, "magnetic_order": "antiferromagnetic"}, "notes_on_the_results": {"notes": ["The remaining notes are on the crystal's structure and ground state.", "Without a U, the gap in r²SCAN of a compound with moments on an open d shell can be several times too narrow."]}, "run_times": {"this_property": ["Our DFT code, r²SCAN single point with density of states (22 atoms, 75 k-points, 500-point k-mesh for the density of states, spin-polarised): 7.6 min on 16 vCPUs (Intel Xeon)."]}}